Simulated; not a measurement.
{"formula": "InAsSe3S", "space_group": "P1", "property": "band gap under pressure", "method": {"name": "r²SCAN+rVV10, from cells of slightly less and more volume with the shape and atoms relaxed, at 0 K", "program": "dft", "known_error": "In our tests of r²SCAN on nine mostly stiff crystals without moments, the gap's dE/d ln V was on average 1.0 eV from the measured one and its dE/dP 7 meV per GPa, though a soft crystal's error per GPa can be many times that."}, "notes": ["The remaining notes are on the crystal's structure and ground state.", "The gap in r²SCAN+rVV10 is typically 20 to 30% too narrow, by our tests."], "caution": "Some of these results are doubtful; see the notes after them.", "structure": {"cell": {"a": 5.827, "b": 5.88, "c": 6.371, "alpha": 117.74, "beta": 116.73, "gamma": 89.52}, "sites": [["In", "1a", 0, 0, 0], ["As", "1a", 0.757, 0.2529, 0.4951], ["Se", "1a", 0.1447, 0.1709, 0.7561], ["Se", "1a", 0.4249, 0.8593, 0.2346], ["Se", "1a", 0.6156, 0.5863, 0.7544], ["S", "1a", 0.8446, 0.373, 0.2566]], "relaxed_in": "r²SCAN+rVV10", "starting_structure": "a calculated one from the Open Quantum Materials Database"}, "values": {"gap_slope_with_pressure_meV_per_GPa": null, "gap_slope_with_log_volume_eV": null, "least_direct_gap_slope_with_log_volume_eV": null, "hydrostatic_bulk_modulus_GPa": 21.9}, "ground_state": {"method": "r²SCAN+rVV10", "program": "dft", "energy_above_hull_meV_per_atom": 96, "band_gap_eV": 1.33, "magnetic_order": "none"}, "notes_on_the_results": {"notes": ["With 2% less and more volume (steps of 0.02 in ln V), and the shape and atoms relaxed, the pressure changes by +0.47 and −0.41 GPa, which is a bulk modulus of 21.9 GPa. Each 1% of volume changes a by 0.46%, b by 0.57% and c by 0.17%, and the angles too.", "The r²SCAN+rVV10 gap changes by −50 meV when squeezed and by +36 meV when stretched. Those make no single slope. The squeezed side alone gives a dE/d ln V of 2.52 eV and the stretched side 1.78, and neither counts as a result.", "The least direct gap changes by −28 meV when squeezed and by +4 meV when stretched. Those make no single slope. The squeezed side alone gives a dE/d ln V of 1.42 eV and the stretched side 0.18, and neither counts as a result."]}, "run_times": {"this_property": ["r²SCAN+rVV10 relaxation in a fixed cell, 9 runs (6 atoms, 294 k-points): from 17 s (1 step) to 51 s (6 steps) on 16 vCPUs (AMD EPYC), summing to 5.4 min.", "r²SCAN+rVV10 single point with band energies, 3 runs (6 atoms, 4×4×4 k-mesh, bands at 106 k-points): 18 to 20 s each on 4 vCPUs (AMD EPYC), summing to 56 s.", "Together these used 90 vCPU-minutes."]}}